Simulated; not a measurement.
{"formula": "CaAlO(BO3)", "space_group": "Ccc2", "property": "surface energy and band edges", "of": {"face": "(1 1 0)", "termination": "Ca, with O at 0.17 Å and B at 0.75 Å beneath it as cut"}, "method": {"name": "r²SCAN on a slab, with HSE06 for the band edges that are marked so", "program": "dft", "known_error": "In our tests on ten faces, ionisation energies were on average 0.4 eV off in HSE06 and 0.8 in r²SCAN, and up to 1.1 and 1.7 too low (MgO), and seven faces' affinities 0.3 and 0.4 eV off on average, and up to 0.9 and 1.2; the surface energy is untested."}, "notes": ["The band edges are the crystal's own, and leave out the face's states in the gap.", "The cut breaks 12.0 Ca–O (2.33 to 2.35 Å) bonds per nm², for the two new faces together.", "The slab is bare and stoichiometric. A learned potential (PET-OMat) chose its cut and starting positions, from which r²SCAN relaxed it, with its middle held. A reconstruction may have been missed.", "The remaining notes are on the crystal's structure and ground state.", "The gap in r²SCAN is typically 20 to 30% too narrow, by our tests."], "caution": "Some of these results are doubtful; see the notes after them.", "values": {"surface_energy_J_per_m2": 0.74, "ionisation_energy_eV": 5.87, "electron_affinity_eV": 0.42, "ionisation_energy_hse06_eV": 6.68, "electron_affinity_hse06_eV": 0.09, "gap_at_face_eV": 4.83, "filled_surface_states_above_valence_top_eV": 0.24, "empty_surface_states_below_conduction_bottom_eV": 0.38, "tensile_surface_stress_averaged_over_directions_N_per_m": 0.1, "outer_atoms_move_out_from_slab_middle_A": {"Ca": -0.33}}, "structure": {"cell": {"a": 8.259, "b": 15.232, "c": 5.751}, "sites": [["Ca", "8d", 0.1426, 0.093, 0], ["Al", "8d", 0.0136, 0.294, 0.2713], ["B", "8d", 0.2368, 0.39, 0.5342], ["O", "8d", 0.0316, 0.2332, 0.018], ["O", "8d", 0.131, 0.0579, 0.5632], ["O", "8d", 0.1511, 0.3671, 0.7316], ["O", "8d", 0.1881, 0.3611, 0.3169]], "relaxed_in": "r²SCAN", "starting_structure": "a measured one from the Crystallography Open Database", "slab": {"atoms": 84, "thickness_A": 21.8, "surface_cell": {"a": 5.75, "b": 8.66, "gamma": 90.0}}}, "ground_state": {"method": "r²SCAN", "program": "dft", "energy_above_hull_meV_per_atom": 10, "magnetic_order": "none"}, "notes_on_the_results": {"notes": ["The lowest of the face's empty states lies only 0.80 eV under the vacuum level, and so may reach well outside the face."]}, "run_times": {"this_property": ["The learned potential PET-OMat, first guess at the structure, which DFT may not use (28 atoms): 11 s on 4 vCPUs (AMD EPYC).", "The learned potential PET-OMat, screening and relaxations of candidate slabs, 4 runs: from 3.7 min (at most 128 atoms, 1 face) to 15 min (at most 128 atoms, 13 faces) on 16 vCPUs (AMD EPYC), summing to 32 min.", "r²SCAN relaxation in a fixed cell (56 atoms, 6 k-points, cell with vacuum, 5 steps): 4 s on one H100 GPU.", "r²SCAN relaxation in a fixed cell, 7 runs (6 k-points, cell with vacuum): from 31 s (56 atoms, 5 steps) to 1.9 min (140 atoms, 7 steps) on 16 vCPUs (AMD EPYC), summing to 7.4 min.", "r²SCAN single point, 5 runs: from 18 s (28 atoms, 48 k-points) to 90 s (56 atoms, 12 k-points, cell with vacuum) on 4 vCPUs, summing to 3.7 min.", "r²SCAN single point, 10 runs (cell with vacuum): from 18 s (56 atoms, 6 k-points) to 89 s (140 atoms, 8 k-points) on 16 vCPUs (AMD EPYC), summing to 6.8 min.", "r²SCAN single point with band energies, 4 runs (cell with vacuum): from 93 s (84 atoms, 12 k-points, bands at 22 k-points) to 4.5 min (140 atoms, 8 k-points, bands at 18 k-points) on 16 vCPUs (AMD EPYC), summing to 12 min.", "r²SCAN single point with band energies, 2 runs (28 atoms, bands at 1 k-point): 20 s (24 k-points) and 22 s (32 k-points) on 4 vCPUs (AMD EPYC).", "HSE06 single point (28 atoms, 24 k-points): 25 s on 16 vCPUs (AMD EPYC).", "HSE06 single point, 4 runs (cell with vacuum): from 8.3 min (56 atoms, 6 k-points) to 47 min (84 atoms, 3 k-points) on 16 vCPUs (AMD EPYC), summing to 1.9 h.", "Together these used 46 vCPU-hours and 4 s of an H100.", "These runs were for 4 cuts of its faces together."]}}